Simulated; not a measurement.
{"formula": "TiTaFe4", "space_group": "F-43m", "property": "optical response and colour of a metal", "method": {"name": "r²SCAN", "program": "dft", "known_error": "In our tests on 21 metals, its reflectance near 633 nm missed the measured one by 4 percentage points in the median, but by 19 to 28 in copper, TiN and AuAl₂, and in an earlier test by 38 in VN."}, "notes": ["The spectrum is that of independent particles, without local fields or spin–orbit coupling. The free electrons' damping isn't calculated, but taken as 0.1 eV. The transitions between bands are smeared by 0.1 eV, and their lifetimes, which would smooth peaks and dips, are left out.", "A reflectance is a flat surface's at normal incidence, and the colour is that of its mirror reflection in daylight. They and ε are means over polarisations. The film is free-standing and has that mean ε, and the sunlight is AM1.5G. The sphere is far smaller than the wavelength, and a value for a range is a mean over photon energy.", "These are the figures of the magnetic order that is given, and can change much with that order. The plasma energy and colour can be far off if the moments are false.", "The lowest plasmon is taken as the first energy at which ε₁ rises through zero with an ε₂ under 2, or under 5 if that zero is sharp. The strongest peak of energy loss can lie far higher. Over 8 eV ε₁ often grazes zero, so the plasmon can be many eV wide, and another zero could have counted. Its energy hasn't been tested against measurement.", "The remaining notes are on the crystal's structure and ground state.", "r²SCAN puts the magnetic metals Cr, Fe and Co too low in energy beside many of their compounds, so one that has been made can seem unstable, most of all where that element is among its competing phases.", "r²SCAN can give a metal moments that are too large, or that the real one lacks, and can choose the wrong order."], "caution": "The crystal's structure or ground state is in some doubt; see the notes after the results.", "values": {"unscreened_plasma_energy_of_free_electrons_eV": 3.61, "lowest_plasmon_eV": 9.6, "interband_onset_eV": null, "reflectance_percent": {"450 nm": 54, "550 nm": 60, "633 nm": 62, "650 nm": 63}, "permittivity_at_633_nm": {"ε1": -0.78, "ε2": 34}, "interband_ε2": {"0.5 eV": 50, "0.75 eV": 40, "1 eV": 37, "1.25 eV": 35, "1.5 eV": 34, "2 eV": 32, "3 eV": 18, "5 eV": 10}, "plasmonic_quality_−ε1/ε2_at_633_nm": 0.02, "colour_CIELAB": {"L*": 82, "a*": -1, "b*": 5, "C*": 5}, "sunlight_absorbed_by_an_opaque_piece_percent": 40, "daylight_through_a_10_nm_film_percent": 15, "absorption_of_a_small_sphere_in_water_um2_per_um3": {"400 to 700 nm": 11, "700 to 1350 nm": 3.4}, "mean_interband_ε2_from_800_to_2500_nm": 38}, "structure": {"cell": {"a": 6.829}, "sites": [["Ti", "4a", 0, 0, 0], ["Ta", "4c", 0.25, 0.25, 0.25], ["Fe", "16e", 0.6251, 0.6251, 0.6251]], "relaxed_in": "r²SCAN", "starting_structure": "a calculated one from the Alexandria database"}, "ground_state": {"method": "r²SCAN", "program": "dft", "energy_above_hull_meV_per_atom": 7, "magnetic_order": "ferrimagnetic"}, "notes_on_the_results": {"notes": ["The mean ε₁ first rises through zero at 0.63 eV, but with an ε₂ of 47 that is too damped to count as a plasmon. The lowest zero that is sharp, or has little loss, is the plasmon at 9.60 eV.", "The mean ε₂ of the transitions between bands is already over 1 at 0.3 eV, the lowest energy that is looked at, so no onset is given. A clear window, in which it stays under 1 just above the plasmon, is looked for only where the plasmon lies under 5 eV.", "The absorption of a small sphere of it in water has no strong, clear peak between 0.5 and 5 eV, but rises to 42 μm² per μm³ by 5 eV. The sphere's plasmon needs ε₁ near −3.5 and a small ε₂.", "The remaining notes are on the crystal's structure and ground state.", "Learned potentials relaxed some other structures of this formula and put them higher, and DFT didn't calculate them, so one may still be lower."]}, "run_times": {"this_property": ["r²SCAN single point with independent-particle optics (6 atoms, 10×10×10 k-mesh, 106 bands, k·p interpolation between the k-points, spin-polarised): 79 s on 4 vCPUs (AMD EPYC)."]}}